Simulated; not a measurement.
{"fragment": "AlCl3", "formula": "AlCl3", "covered_by": "(MeCp)*, 5 in the cell, or 2.5 a nm²", "abbreviations": {"MeCp": "methylcyclopentadienyl, C6H7"}, "face": "Al₃Sc(111)", "about": "Part of a network of reactions for the thermal atomic layer deposition of Al3Sc on itself. The slab was cut from the crystal at rev-vdW-DF2's lattice (a = 4.094 Å), and is 7.3 Å thick, with its lowest 50% of atoms held and Al and Sc outermost. In rev-vdW-DF2 it had the lowest surface energy of 9 endings of 5 low-index faces that aren't polar, each in its smallest cell, at chemical potentials midway between those of the film's equilibria with its two neighbouring solids. In rev-vdW-DF2's tests of this slab with Cl, CO and an adatom, a finer k-mesh than the energies' moved an energy of adsorption by up to 0.03 eV (2.3%), a wider cell (where the site was the same) by 0.04 eV (2.8%), and more held layers by 0.11 eV (7.6%), where the percentages are of those energies' mean size.", "method": "Plane-wave PAW DFT in our DFT code. rev-vdW-DF2 made the structures and vibrations, from starts that learned potentials proposed, and r²SCAN+rVV10, optB88-vdW and RPBE are single points on those structures. optB88-vdW is close kin to rev-vdW-DF2, so their agreement shows little. RPBE has no dispersion, so it binds large fragments too weakly, to the slab and to each other. A star marks what is adsorbed. Energies are electronic, with no zero-point energy unless they say so. PET-MAD ran with D3 dispersion. The slab is Al84Sc28, with its lowest 56 atoms held, in a cell of 2.03 nm² by 25 Å, with a dipole correction. Its k-mesh is 2×2 shifted for structures and 2×2 shifted for energies, which are extrapolated from a Gaussian smearing of 0.2 eV. Each energy had a search for lower electronic states. rev-vdW-DF2's also tested for a magnet, and the other methods have spin only where it found one. In a bond or a structure the slab's atoms are marked (s) and the layer's (l), and z is from the slab's highest atom under the layer alone. Atoms count as bonded within 1.22 times the sum of their covalent radii plus 0.1 Å, and hollows of different stacking aren't told apart. Wavenumbers are with the slab held still, so by the reduced mass the stretch of a bond to one of its atoms is too low, by up to about half where that atom is much the lighter. The layer is held still too, so the stretch of a heavy atom's bond to one of its light atoms can be several times too low. The layer's copies are spectators, and whatever the equation names is added to them. Every structure has that same count, which stay whole on the slab but are arranged anew, and its energy is taken against the layer alone, as its own search arranged it, which needn't be the lowest way. What is added can squeeze the spectators into the rest of a small cell, which can cost more than on a wide face at this coverage. Only a metal atom that is added, bare or in a complex, may bond to spectators, and not if one of its ligands is their like. Any other bond to one counts as another species, and so as another step. Whether such a layer would form, or last at a process's temperature, isn't tested here.", "the_layer_alone_in_rev-vdW-DF2": {"copies_by_their_bonds": {"C to 1 Sc (×5)": 5}, "it_rebuilds_the_face": "It moves atoms of the slab by up to about 1.3 Å."}, "known_errors": ["Against 9 binding energies of H, O and small molecules on Ru, Rh and Ir, derived from measurements, the mean absolute error was 0.33 eV (29% of the mean size) in rev-vdW-DF2, 0.49 (43%) in r²SCAN+rVV10, 0.33 (29%) in optB88-vdW and 0.29 (25%) in RPBE. In rev-vdW-DF2, all of them were too strong. RPBE's error is mostly that of NH₃ and two alkanes, which it binds too weakly or not at all. In rev-vdW-DF2, 7 differences between them of over 0.2 eV (0.61 on average) were 25% off, and 100% had the right sign. So rev-vdW-DF2 missed our pass mark (0.2 eV and 25%, with differences under 50% off and 85% right in sign). Trends between faces are barely tested. No measured case had a halogen, a precursor or a large ligand, or was on Mo or a compound.", "In all 26 whole reactions that were checked against tabulated enthalpies (of metal halides, carbonyls and RuO₄), all four methods put the way from the gaseous precursor to the film too far uphill, by a mean 1.6 to 1.9 eV a molecule (47% to 57% of the mean size). Their spread doesn't show this error, and how it's shared among the steps is unknown.", "That check is of clean faces. Among spectators only two values were checked, water's binding among O on Ru and CO's barrier to burning among O on Rh (with 0.44 of a layer, against the measured 0.5), and the mean absolute error was 0.18 eV (20% of the mean size) in rev-vdW-DF2, 0.33 (37%) in r²SCAN+rVV10, 0.18 (21%) in optB88-vdW and 0.27 (30%) in RPBE. These are too few for a pass.", "A lower arrangement may exist. A fragment that is no step's reactant has seldom had such a start.", "Of 161 random states and tops on covered faces, a search twice as long from another seed found one lower by over 0.1 eV for 29 (18%), by 1.12 eV at most, and only a higher one for 25. It found one for 1 of the 2 that had none.", "In 14 random cases with no spin in the narrower cells, VASP's r²SCAN+rVV10 gave the saddles' heights over their two ends within 0.008 eV of this program's on average (1.0% of their mean size), and 0.04 eV at worst."], "search": "The learned potential PET-MAD relaxed 112 starts, and then 64 changes to the lowest. The starts brought the free molecule down onto the layer or into a hole in it, or took its poses from the clean face, so a lower form may lie behind a barrier. Some were set aside, as it broke up (13 starts); one of the slab's atoms left its site (2 starts); it left the surface (1 start); two spectators came within bonding distance (1 start); a spectator rose out of contact with the slab (1 start). Another learned potential relaxed the lowest again. DFT relaxed 5 of the proposed structures.", "reaction": "AlCl3(g) → AlCl3*", "its_energy_eV": {"covered": {"rev-vdW-DF2": -1.36, "r²SCAN+rVV10": -1.48, "optB88-vdW": -1.43, "RPBE": 0.13, "range": "1.61 eV, 146% of their mean size (0.12 eV without RPBE)", "signs": "differ, but only by RPBE's"}, "clean": {"rev-vdW-DF2": -1.8, "r²SCAN+rVV10": -1.85, "optB88-vdW": -1.84, "RPBE": -0.9}}, "rise_from_the_clean_face_eV": {"rev-vdW-DF2": 0.44, "r²SCAN+rVV10": 0.37, "optB88-vdW": 0.41, "RPBE": 1.03, "range": "0.66 eV, 117% of their mean size (0.07 eV without RPBE)", "signs": "agree"}, "entrance": "PET-MAD pressed the molecule through the layer onto the slab and lifted it off in several ways, and DFT relaxed only the highest point of the lowest one or two, with the height of its centre held and springs that keep its bonds from stretching far, which can raise it. A point whose layer then moved by over 0.8 Å is passed over, so the easiest way in may be lower. It lay 6.0 Å from the slab, and at -0.18 eV against the free molecule in rev-vdW-DF2. So no clear barrier over the gas was seen, but the potential may hide one further in. The layer moved by up to 0.5 Å in that relaxation, so a point further in may lie higher.", "in_rev-vdW-DF2": {"bonded": "Al to 2 Al and 1 Sc; Cl to 1 Sc", "bonded_on_the_clean_face": "Al to 2 Al and 1 Sc; Cl to 1 Al and 1 Sc; Cl to 1 Sc", "bonds_to_the_slab_Å": {"Al1–Al(s)": [2.77, 3.14], "Al1–Sc(s)": [3.03], "Cl4–Sc(s)": [2.64]}, "own_bonds_Å": {"Al1–Cl2": 2.19, "Al1–Cl3": 2.17, "Al1–Cl4": 2.27}, "bader_charge_e": -0.94, "bader_charges_e": {"Al1": 1.51, "Cl2": -0.82, "Cl3": -0.8, "Cl4": -0.83}, "work_function_eV": {"the_layer_alone": 3.78, "with_it": 4.12}, "wavenumbers_cm-1": "48 61 72 89 102 131 138 161 211 327 408 449", "to_the_nearest_spectators_Å": ["Cl3–H(l) 2.41", "Cl4–H(l) 2.69", "Cl4–H(l) 2.94"], "structure_Å": "Al1 0.00 0.00 1.28; Cl2 -1.39 -1.52 2.02; Cl3 0.30 1.42 2.89; Cl4 2.03 -1.01 1.33; Sc(s) 1.61 -0.53 -1.24; Al(s) -0.60 1.37 -1.06; Al(s) -1.16 -1.51 -1.21; H(l) -1.28 2.94 1.88; H(l) 0.77 -3.38 1.12; H(l) 3.62 -3.38 2.02"}, "notes": ["Some of the clean face's values are from a cell of another width."], "doubts": ["Some of these results are doubtful; see the notes after them."], "notes_on_the_results": {"doubts": ["AlCl3*, with the layer, moves an atom of the slab by about 1.45 Å, so it doesn't simply lie on the face as that was cut.", "In rev-vdW-DF2 1 of 5 starts of AlCl3* didn't stay as they were. The lowest of those moved an atom of the surface by 2.0 Å, 0.23 eV above the given state.", "On PET-MAD 14 of 112 starts of AlCl3* broke up, so it may split where it reaches the slab, as most of those starts put it in a ready hole in the layer. Its state is only the lowest that stayed whole."]}, "run_times": ["a search for a fragment's layers with the learned potential PET-MAD (229 atoms): 9,139 s on 16 vCPUs (AMD EPYC).", "anneals by molecular dynamics, and relaxations with a learned potential, and not DFT (177 atoms): 82 s on one shared H100.", "relaxations with a learned potential, and not DFT, 2 runs (177 to 181 atoms): 2 s each on one shared H100.", "rev-vdW-DF2 relaxation of a slab in our DFT code, 10 runs (177 to 181 atoms): 240 to 1,014 s each on 16 vCPUs (AMD EPYC, Intel Xeon).", "rev-vdW-DF2 single point on a slab in our DFT code, with a search for lower electronic states, 7 runs (177 to 181 atoms): 135 to 326 s each on 16 vCPUs (AMD EPYC, Intel Xeon).", "a search for a fragment's poses with the learned potential PET-MAD (116 atoms): 806 s on 16 vCPUs (Intel Xeon).", "a search for a fragment's poses among spectators with the learned potential PET-MAD (181 atoms): 4,153 s on 16 vCPUs (Intel Xeon).", "r²SCAN+rVV10 single point on a slab in our DFT code, with a search for lower electronic states, 4 runs (177 to 181 atoms): 130 to 452 s each on 16 vCPUs (AMD EPYC, Intel Xeon).", "optB88-vdW single point on a slab in our DFT code, with a search for lower electronic states, 4 runs (177 to 181 atoms): 42 to 233 s each on 16 vCPUs (AMD EPYC, Intel Xeon).", "RPBE single point on a slab in our DFT code, with a search for lower electronic states, 4 runs (177 to 181 atoms): 34 to 74 s each on 16 vCPUs (AMD EPYC, Intel Xeon).", "rev-vdW-DF2 force constants of an adsorbate by finite differences in our DFT code (181 atoms): 1,693 s on 16 vCPUs (Intel Xeon).", "rev-vdW-DF2 relaxation with a molecule's height held in our DFT code, with the learned potential PET-MAD choosing the steps, 2 runs (181 atoms): 325 to 472 s each on 16 vCPUs (Intel Xeon)."]}